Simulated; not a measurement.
{"formula": "NaYMgCl6", "space_group": "P-31c", "property": "electric field gradients and quadrupole couplings", "method": {"name": "r²SCAN+rVV10", "program": "dft", "known_error": "In our tests on 74 crystals, 83 quadrupole couplings of various elements lay typically 10% from the measured ones, and within 25% four times in five, though small ones can be far off."}, "notes": ["The gradients are for atoms at rest. Vzz is the tensor's principal value of largest size. A coupling is the size of eQVzz/h, for the isotope's tabulated quadrupole moment Q (Stone, IAEA, INDC(NDS)-0833, 2021).", "The remaining notes are on the crystal's structure and ground state.", "The gap of a halide in r²SCAN+rVV10 is typically 25 to 35% too narrow, by our tests."], "values": {"sites": {"Na": {"Vzz_1e21_V_per_m2": 0.0}, "Y": {"Vzz_1e21_V_per_m2": 2.12, "asymmetry": 0.0}, "Mg": {"Vzz_1e21_V_per_m2": -0.018, "asymmetry": 0.0, "isotope": "25Mg", "quadrupole_coupling_size_MHz": 0.085, "highest_NQR_line_MHz": 0.025}, "Cl": {"Vzz_1e21_V_per_m2": -5.38, "asymmetry": 0.19, "Vzz_axis": "at 86° to its shortest bond (to Mg)", "isotope": "35Cl", "quadrupole_coupling_size_MHz": 10.6, "highest_NQR_line_MHz": 5.35}}}, "structure": {"cell": {"a": 6.579, "c": 12.012}, "sites": [["Na", "2b", 0, 0, 0], ["Y", "2c", "1/3", "2/3", 0.25], ["Mg", "2d", "2/3", "1/3", 0.25], ["Cl", "12i", 0.0156, 0.3615, 0.6302]], "relaxed_in": "r²SCAN+rVV10", "starting_structure": "a calculated one from the Alexandria database"}, "ground_state": {"method": "r²SCAN+rVV10", "program": "dft", "energy_above_hull_meV_per_atom": 1, "magnetic_order": "none"}, "notes_on_the_results": {"notes": ["By Löwdin's projections, Cl's p orbital along the axis of Vzz holds 1.92 electrons, and the two across it 1.85 each on average. These counts move charge from anions to cations, so they compare only between sites with like neighbours, and to about 0.03 electron. In our tests an imbalance of under 0.2 electron followed the gradient poorly.", "At Na, Vzz is under 0.005 in size, and is counted as zero."]}, "run_times": {"this_property": ["r²SCAN+rVV10 single point with electric field gradients (18 atoms, 108 k-points): 10 s on 16 vCPUs (Intel Xeon).", "r²SCAN+rVV10 single point (18 atoms, 108 k-points): 8 s on 16 vCPUs (AMD EPYC).", "Together these used 4.8 vCPU-minutes."]}}